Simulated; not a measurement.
{"formula": "Sr6Sb3As", "space_group": "P2_1/c", "property": "band gap", "method": {"name": "HSE06, without phonons or spin–orbit coupling, but for the values that name the coupling", "program": "dft", "known_error": "In our tests on 150 semiconductors to which it gave 1 to 4 eV, HSE06 missed the measured gap by 0.3 eV on average, and was up to about 1 eV too narrow in ionic ones."}, "notes": ["The change that spin–orbit coupling makes to the gap is from HSE06 made self-consistent with it.", "In our tests on 16 gaps under 4 eV, HSE06 with the coupling was 0.2 eV narrower than measured on average, and it can be 1 eV narrower in an ionic crystal."], "structure": {"cell": {"a": 8.026, "b": 8.586, "c": 13.899, "beta": 124.9}, "sites": [["Sr", "4e", 0.1259, 0.1821, 0.4335], ["Sr", "4e", 0.2469, 0.6971, 0.4258], ["Sr", "4e", 0.4017, 0.0725, 0.257], ["Sb", "2a", 0, 0, 0], ["Sb", "4e", 0.2219, 0.0777, 0.7475], ["As", "2d", 0.5, 0, 0.5]], "relaxed_in": "r²SCAN+rVV10", "starting_structure": "a calculated one from the Alexandria database"}, "values": {"band_gap_eV": 1.37, "gap_type": "direct", "valence_top_at": "Γ", "conduction_bottom_at": "Γ", "least_direct_gap_eV": 1.37, "band_gap_with_spin_orbit_eV": 1.29, "least_direct_gap_with_spin_orbit_eV": 1.29}, "ground_state": {"method": "r²SCAN+rVV10", "program": "dft", "energy_above_hull_meV_per_atom": 61, "band_gap_eV": 1.21, "band_gap_with_spin_orbit_eV": 1.14, "magnetic_order": "none"}, "run_times": {"this_property": ["HSE06 single point with band energies (20 atoms, 18 k-points, bands at 7 k-points): 72 s on 32 vCPUs (Intel Xeon).", "HSE06 single point (20 atoms, 4 k-points): 7 s on 16 vCPUs (AMD EPYC).", "HSE06+SOC single point (20 atoms, 4 k-points): 71 s on 32 vCPUs (Intel Xeon).", "Together these used 78 vCPU-minutes."]}}